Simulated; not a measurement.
{"formula": "Rb6Au2S", "space_group": "Pnnm", "property": "Mössbauer parameters", "of": {"nucleus": "197Au"}, "method": {"name": "r²SCAN", "program": "dft", "known_error": "Those of linear gold(I) were 11 to 38% too small, and those of square-planar gold(III) up to 1.9 mm/s off, most of all where the measured one is near zero."}, "notes": ["Spin–orbit coupling is left out, which can move the gradients at and beside Au. In our tests it moved some heavy elements' by next to nothing, and Bi's in Bi₂Se₃ by over half.", "The line was fitted to shifts from −1.47 to +2.45 mm/s, so one outside that range may be further off."], "values": {"sites": {"Au": {"isomer_shift_mm_per_s": null, "quadrupole_splitting_mm_per_s": 0.23, "Vzz_1e21_V_per_m2": 2.04, "asymmetry": 0.53, "Vzz_axis": "along b"}}}, "structure": {"cell": {"a": 8.333, "b": 8.509, "c": 14.226}, "sites": [["Rb", "4g", 0.2079, 0.1812, 0], ["Rb", "8h", 0.2256, 0.6589, 0.1563], ["Au", "4e", 0, 0, 0.1845], ["S", "2c", 0, 0.5, 0]], "relaxed_in": "r²SCAN", "starting_structure": "a calculated one from the Alexandria database"}, "ground_state": {"method": "r²SCAN", "program": "dft", "energy_above_hull_meV_per_atom": 75, "magnetic_order": "none"}, "notes_on_the_results": {"notes": ["The parameters are for atoms at rest. Velocities are for the γ ray of 77.3 keV. The splitting has the sign of eQVzz, for the ground level's tabulated quadrupole moment Q of +547 mb (Stone, IAEA, INDC(NDS)-0833, 2021).", "At Au the isomer shift comes out as +8.14 mm/s.", "By Löwdin's projections in the DFT code, Au's d orbitals hold 9.96 electrons, and dxy + dx²−y² − (dxz + dyz)/2 − dz² is 0.00, with z along the axis of Vzz. These counts move charge from anions to cations, so they compare only between sites with like neighbours, and to about 0.03 electron. A positive imbalance makes Vzz more positive, but uneven p orbitals, which aren't counted, often outweigh it.", "The isomer shift is against a source in Pt, from the density at the nucleus by a straight line that is fitted to the measured shifts of 12 sites. It misses those by nearly a fifth of their range, so the shift isn't given as a value.", "The remaining notes are on the crystal's structure and ground state.", "The crystal's relaxation began in space group P2_1/c with 18 atoms in the primitive cell, and ended within 0.03 Å of the higher symmetry of space group Pnnm."]}, "run_times": {"this_property": ["r²SCAN single point with electric field gradients (18 atoms, 192 k-points): 34 s on 16 vCPUs (Intel Xeon).", "r²SCAN single point with electric field gradients on a coarser k-mesh as a check (18 atoms, 90 k-points): 83 s on 4 vCPUs (Intel Xeon).", "r²SCAN single point (18 atoms, 90 k-points): 65 s on 16 vCPUs (Intel Xeon).", "Together these used 32 vCPU-minutes."]}}